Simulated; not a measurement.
{"formula": "Hf3V8Al", "space_group": "R3m", "property": "electric field gradients and quadrupole couplings", "method": {"name": "r²SCAN", "program": "dft", "known_error": "In our tests on 74 crystals, none a known magnet or with a U, 83 quadrupole couplings lay typically 10% from the measured ones, but small ones can be far off, and in four salts with nearly degenerate d orbitals Fe's Mössbauer splittings were mostly 1.6 to 3 times too large."}, "notes": ["The gradients are for atoms at rest. Vzz is the tensor's principal value of largest size. A coupling is the size of eQVzz/h, for the isotope's tabulated quadrupole moment Q (Stone, IAEA, INDC(NDS)-0833, 2021). A site's number counts its element's sites in the structure's order.", "Spin–orbit coupling is left out, which can move the gradients at and beside Hf. In our tests it moved some heavy elements' by next to nothing, and Bi's in Bi₂Se₃ by over half.", "The remaining notes are on the crystal's structure and ground state.", "r²SCAN can give a metal moments that are too large, or that the real one lacks, and can choose the wrong order."], "caution": "Some of these results are doubtful; see the notes after them.", "values": {"sites": {"Hf1": {"Vzz_1e21_V_per_m2": -5.89, "asymmetry": 0.68, "isotope": "177Hf", "quadrupole_coupling_size_MHz": 480, "highest_NQR_line_MHz": 97.8}, "Hf2": {"Vzz_1e21_V_per_m2": 2.28, "asymmetry": 0.76, "isotope": "177Hf", "quadrupole_coupling_size_MHz": 186, "highest_NQR_line_MHz": 37.3}, "Hf3": {"Vzz_1e21_V_per_m2": 5.21, "asymmetry": 0.86, "isotope": "177Hf", "quadrupole_coupling_size_MHz": 424, "highest_NQR_line_MHz": 83.7}, "V1": {"Vzz_1e21_V_per_m2": -2.15, "asymmetry": 0.69, "isotope": "51V", "quadrupole_coupling_size_MHz": 2.7, "highest_NQR_line_MHz": 0.549}, "V2": {"Vzz_1e21_V_per_m2": 1.13, "asymmetry": 0.08, "isotope": "51V", "quadrupole_coupling_size_MHz": 1.42, "highest_NQR_line_MHz": 0.303}, "V3": {"Vzz_1e21_V_per_m2": 2.52, "asymmetry": 0.87, "isotope": "51V", "quadrupole_coupling_size_MHz": 3.17, "highest_NQR_line_MHz": 0.624}, "V4": {"Vzz_1e21_V_per_m2": 2.36, "asymmetry": 0.17, "isotope": "51V", "quadrupole_coupling_size_MHz": 2.97, "highest_NQR_line_MHz": 0.634}, "Al": {"Vzz_1e21_V_per_m2": 0.1, "asymmetry": 0.52, "Vzz_axis": "at right angles to c", "isotope": "27Al", "quadrupole_coupling_size_MHz": 0.367, "highest_NQR_line_MHz": 0.105}}}, "structure": {"cell": {"a": 5.163, "c": 25.293}, "sites": [["Hf", "3a", 0, 0, 0], ["Hf", "3a", 0, 0, 0.1244], ["Hf", "3a", 0, 0, 0.5004], ["V", "3a", 0, 0, 0.3136], ["V", "3a", 0, 0, 0.8108], ["V", "9b", 0.1638, 0.8362, 0.3952], ["V", "9b", 0.1652, 0.8348, 0.8957], ["Al", "3a", 0, 0, 0.6252]], "relaxed_in": "r²SCAN", "starting_structure": "a calculated one from the Alexandria database"}, "ground_state": {"method": "r²SCAN", "program": "dft", "energy_above_hull_meV_per_atom": 88, "magnetic_order": "ferrimagnetic", "kind_of_order_is_decided_in_this_method": false}, "notes_on_the_results": {"notes": ["By Löwdin's projections, Al's p orbital along the axis of Vzz holds 0.95 electrons, and the two across it 0.94 each on average. These counts move charge from anions to cations, so they compare only between sites with like neighbours, and to about 0.03 electron. In our tests an imbalance of under 0.2 electron followed the gradient poorly.", "At Hf1, Hf2, Hf3, V1, V2, V3 and V4, a coarser mesh of k-points may change the gradient by up to a quarter, or by 0.04 × 10²¹ V/m² where it is small.", "The gradients are those of the magnetic state, whose order, uneven filling of the orbitals or slight distortion can give a site a gradient or an asymmetry that the structure's symmetry forbids. Where it makes a site's atoms differ, the largest is given. Vzz runs from −2.42 to +2.52 at V3 and from −2.24 to +2.36 at V4. An NQR line leaves out the hyperfine field of that order, which would split it.", "Where the asymmetry is near 1, Vzz's sign and axis say little.", "The remaining notes are on the crystal's structure and ground state.", "The magnetic order is undecided, since the lowest states are too close to rank with confidence.", "In its magnetic order, a distortion shifts atoms by up to 0.04 Å, which is averaged out in the structure that is given."]}, "run_times": {"this_property": ["r²SCAN single point with electric field gradients, 2 runs (12 atoms, spin-polarised): 4.2 min (500 k-points) and 5.9 min (1,029 k-points) on 16 vCPUs (Intel Xeon).", "r²SCAN single point (12 atoms, 500 k-points, spin-polarised): 2.8 min on 16 vCPUs (Intel Xeon).", "Together these used 3.4 vCPU-hours."]}}